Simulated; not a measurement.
{"formula": "AgCuAl2Te4", "space_group": "I-4", "property": "point defect", "of": {"defect": "Si on Al's site", "site": ["Al", "2b", 0, 0, 0.5]}, "method": {"name": "r²SCAN+rVV10 supercell at one k-point, searched from several starting structures in PBEsol, corrected for its size, and set against HSE06's band edges", "program": "VASP 6.6.1, with our DFT code for the band edges and the permittivity, and pydefect 0.10.1 for the correction", "known_error": "Twenty donors' levels were 0.15 eV from measured ones on average, but the seven deeper than 0.1 eV were 0.4 off and the worst 1.4; formation energies were 0.5 eV off for Schottky and Frenkel pairs, nearly all in halides, and a like calculation of neutral oxygen vacancies was 0.8 eV off."}, "notes": ["Charges from +1 to −3 were calculated, in a supercell of 48 atoms whose images lie 11.5 Å apart. There, at one mean-value k-point, away from Γ, VASP relaxed 19 defect structures with PBEsol, and then, with r²SCAN+rVV10, the best at each charge that the defect held. A relaxation stops, often at its first step in the second functional, once it is predicted to gain under 4 meV more in the first or 8 meV in the second, and that gain is counted. One that runs out of steps may have up to 50 meV left. The size correction (after Kumagai and Oba) uses a static permittivity of 9.7 to 9.9 by axis. Of two sites it is on the one that is lowest at a charge of +1, by 0.09 eV in PBEsol. Its other charges were started only there, and on another site its levels may differ.", "Only the nearest neighbours are listed, so longer bonds may be left out.", "The remaining notes are on the crystal's structure and ground state.", "r²SCAN+rVV10 puts Cu's and Ag's filled d levels too high, so such a compound's gap is typically 0.6 to 1.1 eV too narrow, and can close.", "With spin–orbit coupling a gap in r²SCAN+rVV10 is usually too narrow, so it needn't be nearer the real one than the gap without."], "caution": "Some of these results are doubtful; see the notes after them.", "values": {"host_band_gap_eV": 2.12, "stable_charges": [1, -1], "further_charges_may_be_stable": true, "transition_levels": [{"charges": "+1/-1", "above_valence_band_eV": 1.34, "below_conduction_band_eV": 0.78}], "formation_energy_with_fermi_level_at_valence_band_top_eV": {"+1": -0.14, "0": 1.23, "-1": 2.55, "-2": 4.97, "-3": 7.54}, "formation_energy_with_fermi_level_in_mid_gap_eV": 0.92, "growth_for_these_energies": {"favours_the_defect": "most", "chemical_potentials_from_elements_at_0_K_eV": {"Si": -0.02, "Al": -1.19}, "in_equilibrium_with": ["the phases into which the crystal would decompose, in its place", "solid AgAlTe₂ from the Materials Project", "solid Cu₄Si from our own calculations", "solid Si₂Te₃ from our own calculations", "solid Cu₃SiTe₄ from Alexandria"]}, "capture_of_a_carrier": {"charge_before": -1, "captures": "hole", "zero_phonon_line_eV": 1.32, "relaxation_energy_eV": 0.71, "mean_phonon_energy_meV": null, "huang_rhys_factor": null, "classical_barrier_to_nonradiative_capture_eV": null, "emission_peak_if_radiative_eV": 0.61, "emission_width_at_300_K_eV": 0.45}}, "structure": {"cell": {"a": 6.16, "c": 12.05}, "sites": [["Ag", "2a", 0, 0, 0], ["Cu", "2c", 0, 0.5, 0.25], ["Al", "2b", 0, 0, 0.5], ["Al", "2d", 0, 0.5, 0.75], ["Te", "8g", 0.2372, 0.2445, 0.3692]], "relaxed_in": "r²SCAN+rVV10", "starting_structure": "a calculated one from the Open Quantum Materials Database"}, "ground_state": {"method": "r²SCAN+rVV10", "program": "our DFT code", "energy_above_hull_meV_per_atom": 7, "magnetic_order": "none"}, "notes_on_the_results": {"notes": ["Aligned by the mean electrostatic potential, HSE06's valence-band top lies 0.43 eV below r²SCAN+rVV10's, and its conduction-band bottom 0.10 eV above r²SCAN+rVV10's, whose gap is 1.60 eV with the supercell's settings. These values leave out spin–orbit coupling, which narrows the ground state's gap by 0.14 eV. Unless it is said below, a deep level stays put while those edges move, so its depth changes by that edge's shift.", "The level (+1/−1) takes more than one electron at once, but there the charge 0 lies 0.02 eV higher, so near that a negative U isn't shown.", "At a charge of +1, it has 4 Te at 2.57 Å, where Al had 4 Te at 2.62 Å. At a charge of −1, it has 3 Te at 2.66 to 2.75 Å, 1 Cu at 2.74 Å, 1 Ag at 2.91 Å and 1 Al at 3.06 Å, where Al had 4 Te at 2.62 Å (of which 1 Te is now 4.32 Å away), and lies 1.9 Å off the site.", "At a charge of −3 it or the atoms near it can rearrange, but the best such structure that was found misses being stable by 0.75 eV where it comes nearest: it has 1 Al at 2.51 Å, 3 Te at 2.60 to 2.98 Å and 1 Ag at 3.22 Å, where Al had 4 Te at 2.62 Å (of which 1 Te is now 3.49 Å away), and lies 1.4 Å off the site, and one Te atom has moved 1.1 Å away from the defect's site.", "These energies put the crystal 7 meV per atom above its competing phases of other formulas, which is within the functional's error, so it is taken as level with them, which narrows the chemical potentials' range or fixes them.", "At a charge of −1 the defect can capture a hole from the valence-band top, which frees 1.32 eV. The atoms then rearrange, by 12.3 amu^½ Å in mass-weighted distance, and give 0.71 eV to phonons, so the emission peaks at 0.61 eV. Of that relaxation, 0.03 eV is the correction for the cell's size, mostly for the ions' polarisation beyond it. The motion and its forces are only those within the cell. An atom moves by 1.5 Å or more, so that distance is too long if a like site lies nearer. By the forces that set off that motion, the phonons' mean energy is 8 meV, and so the Huang–Rhys factor is 94. That makes the band 0.17 eV wide at half its height in the cold, and 0.45 eV at 300 K. The two states' parabolas cross 0.13 eV up, which is the classical barrier to capture without light. Any error in HSE06's gap passes into these energies. This capture is at the level (0/−1), 1.32 eV above the valence-band top and 0.80 eV below the conduction-band bottom. That isn't among the levels above, since the state at a charge of 0 misses being stable by 0.02 eV where it comes nearest. In that state, with one unpaired electron and 78% of the atoms' spin on one Si and four Te, it has 4 Te at 2.67 Å, where Al had 4 Te at 2.62 Å. One pair of parabolas doesn't describe so long a move, so the phonons' energy, the Huang–Rhys factor and the barrier can't be trusted. In our tests in GaN, this method's emission peaks were 0.15 to 0.9 eV too low.", "These further numbers aren't settled. At a charge of 0 the search for a trapped electron found one that is bound by 0.90 eV, but only 21% of it lies on its leading atom. The distortion that traps the electron costs 0.27 eV, so that its light would peak at 0.96 eV.", "With the Fermi level less than 0.14 eV above the valence-band top its energy is below zero, so it would form until it had pushed the Fermi level back."]}, "run_times": {"this_property": ["Our DFT code, r²SCAN single point, 2 runs (8 atoms): 10 s (36 k-points) and 19 s (200 k-points) on 4 vCPUs (AMD EPYC).", "Our DFT code, r²SCAN single point with band energies, 3 runs (8 atoms): from 14 s (36 k-points, bands at 18 k-points) to 20 s (36 k-points, bands at 62 k-points) on 4 vCPUs (AMD EPYC), summing to 48 s.", "Our DFT code, HSE06 single point with band energies (8 atoms, 4×4×4 k-mesh, bands at 2 k-points): 80 s on 16 vCPUs (AMD EPYC).", "Our DFT code, r²SCAN DFPT Γ-point phonons, permittivity and Born charges with their ground state (8 atoms, 75 k-points, 6×6×6 k-mesh for the density and further k-points of its own for the field's response): 62 s on 16 vCPUs (AMD EPYC).", "pydefect, finite-size charge corrections, 28 runs: 2 to 3 s each on 4 vCPUs (AMD EPYC), summing to 59 s.", "Its runs, timed or not, include those on the perfect crystal, and any on an element, but not those behind its hull of competing phases."]}}